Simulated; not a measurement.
{"formula": "La3Ag2In4", "space_group": "C2/m", "property": "orbital make-up of the electronic states", "method": {"name": "r²SCAN, with Löwdin's projections of the states", "program": "our DFT code", "known_error": "In our tests on 61 crystals, our DFT code and VASP agreed within 0.05 eV on a centre and 1 point on a share nine times in ten, but another choice of orbitals often changes a share by 10 to 60% of itself, and typically moves a centre by 0.1 eV, or by 0.3 for an early metal's d and 0.7 for a metal's p."}, "notes": ["Our DFT code projects the states on free atoms' orbitals, made orthogonal by Löwdin's method, and our own script averages over energy, so counts and shares are approximate.", "A shell's centre is the mean energy of the middle 80% of its filled states, over all its element's atoms, and its marks are the means around their 10% and 90% points. Its count includes its share of the bonds, so a formally empty shell has one too.", "Energies are from the Fermi level, and states are counted down to −12 eV, or −17 for La 5d, In 5s and In 5p. A shell may have gaps between its marks, so its centre is a mean and needn't be a level. Weight in a distant band can pull a mark far out, and the centre too.", "Densities of states are of both spins, and are converged to about 5%, except beside narrow peaks and in dips. Those at the Fermi level are averaged over about 0.1 eV, so beside a steep edge they take in its tail.", "The rest of the states lies in shells that aren't named, such as most elements' outer s, or in no orbital, as between the atoms. Most metals' empty p shells aren't projected on, so their neighbours' counts and shares take in part of that weight.", "The d shell of La is wide enough to take in part of the neighbours' states, so its weight in the filled states and at the Fermi level can be too high.", "The f shell of La is empty in the free atom, so its count is mixed in from other states, and its weight in the filled states and at the Fermi level depends much on the projection.", "These states are calculated without spin–orbit coupling, which would split In 5p."], "caution": "The crystal's structure or ground state is in some doubt; see the notes after the results.", "values": {"filled_shells": {"La 5d": {"electrons_per_atom": 2.1, "centre_eV": -2.12, "lower_mark_eV": -5.8, "upper_mark_eV": -0.3}, "La 4f": {"electrons_per_atom": 0.1, "centre_eV": -1.46, "lower_mark_eV": -4.6, "upper_mark_eV": -0.3}, "Ag 4d": {"electrons_per_atom": 9.7, "centre_eV": -5.1, "lower_mark_eV": -5.6, "upper_mark_eV": -4.6}, "In 5s": {"electrons_per_atom": 1.1, "centre_eV": -5.83, "lower_mark_eV": -7.4, "upper_mark_eV": -2.8}, "In 5p": {"electrons_per_atom": 2.2, "centre_eV": -2.14, "lower_mark_eV": -5.5, "upper_mark_eV": -0.7}}, "states_at_the_fermi_level_per_eV_per_atom": 0.52, "mean_states_per_eV_per_atom_in_ranges_from_the_fermi_level": {"−1.5 to 0 eV": 0.6, "−0.3 to 0 eV": 0.41, "0 to 0.3 eV": 0.63, "0 to 1.5 eV": 0.82}, "shares_at_the_fermi_level_percent": {"La 5d": 63, "In 5p": 20, "La 4f": 4, "Ag 4d": 2, "In 5s": 2, "the rest": 9}, "states_at_the_fermi_level_per_eV_per_atom_of_its_element": {"La 5d": 0.99, "La 4f": 0.063, "Ag 4d": 0.054, "In 5s": 0.02, "In 5p": 0.24}}, "structure": {"cell": {"a": 11.604, "b": 4.928, "c": 9.397, "beta": 114.39}, "sites": [["La", "2a", 0, 0, 0], ["La", "4i", 0.3257, 0, 0.3481], ["Ag", "4i", 0.4002, 0, 0.7304], ["In", "4i", 0.0298, 0, 0.3626], ["In", "4i", 0.2585, 0, 0.917]], "relaxed_in": "r²SCAN", "starting_structure": "a calculated one from the Alexandria database"}, "ground_state": {"method": "r²SCAN", "program": "our DFT code", "energy_above_hull_meV_per_atom": 6, "magnetic_order": "ferromagnetic"}, "notes_on_the_results": {"notes": ["Within 1.5 eV of the Fermi level the density of states, per eV and atom and averaged over about 0.1 eV, is highest (2.29) at the upper end of that range. Within 1.5 eV of the Fermi level it is lowest (0.25) at −0.40 eV.", "The remaining notes are on the crystal's structure and ground state.", "DFT often gives a metal weak moments that the real one lacks, so this one's may not be real."]}, "run_times": {"this_property": ["Our DFT code, r²SCAN single point with density of states (9 atoms, 8×8×8 k-mesh, 15×15×15 k-mesh for the density of states, spin-polarised): 3.9 min on 16 vCPUs (AMD EPYC)."]}}